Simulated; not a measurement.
{"formula": "BaTiOF4", "space_group": "Pbcm", "property": "band gap", "method": {"name": "HSE06, without phonons or spin–orbit coupling, but for the values that name the coupling", "program": "dft"}, "notes": ["HSE06's band edges were sought on its k-mesh, at points where the ground state's bands lie at or near their edges, and where its own levels pointed to a narrower gap. So a place that symmetry doesn't fix is usually taken from those bands, and is only rough.", "Coordinates of k are in the reciprocal axes of the conventional cell."], "values": {"band_gap_eV": 5.19, "gap_type": "direct", "valence_top_at": "near k = (0.15, 0, 0)", "conduction_bottom_at": "near k = (0.15, 0, 0)", "least_direct_gap_eV": 5.19, "band_gap_with_spin_orbit_eV": 5.19}, "structure": {"cell": {"a": 5.152, "b": 13.741, "c": 5.532}, "sites": [["Ba", "4d", 0.2415, 0.0932, 0.25], ["Ti", "4d", 0.186, 0.8232, 0.25], ["O", "4c", 0.9533, 0.25, 0], ["F", "4d", 0.1023, 0.4134, 0.25], ["F", "4d", 0.4905, 0.2647, 0.25], ["F", "8e", 0.3188, 0.5816, 0.5126]], "relaxed_in": "r²SCAN", "starting_structure": "a measured one from the Crystallography Open Database"}, "ground_state": {"method": "r²SCAN", "program": "dft", "energy_above_hull_meV_per_atom": 0, "band_gap_eV": 3.93, "magnetic_order": "none"}, "notes_on_the_results": {"notes": ["The conduction bands are as low at Γ, to within 0.01 eV.", "Spin–orbit coupling doesn't change the gap in r²SCAN on this structure, and so is taken not to change HSE06's."], "on_the_method": {"known_error": "In our tests on 35 oxides of early transition metals to which it gave over 4 eV, HSE06's gap was always wider than the measured one, mostly an edge of absorption, by 1.0 eV on average."}}, "run_times": {"this_property": ["HSE06 single point with band energies (28 atoms, 18 k-points, bands at 3 k-points): 29 s on 16 vCPUs (AMD EPYC).", "r²SCAN+SOC single point with band energies (28 atoms, 24 k-points, with a search for the band edges over many further k-points): 19 s on 16 vCPUs (AMD EPYC).", "Together these used 13 vCPU-minutes.", "Of these, the runs added for a study of the band edges with spin–orbit coupling (methods run: r²SCAN+SOC) used 5.1 vCPU-minutes.", "A calculation may also rest on runs that weren't added for it."]}}